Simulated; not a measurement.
{"formula": "Na4Sm3TmS8", "space_group": "R-3m", "property": "effective masses", "method": {"name": "r²SCAN without spin–orbit coupling or phonons, as the bare bands' conductivity masses, averaged over each edge's carriers at 300 K", "program": "Our DFT code and BoltzTraP2 26.3.1", "known_error": "We have no test with 4f electrons in the core, and in our tests against HSE06 with spin–orbit coupling, r²SCAN's mean masses were 8% off for the electrons of 12 semiconductors and 13% off for the holes of nine, which were mostly too light."}, "notes": ["A carrier's mass is the harmonic mean over directions.", "The distance to the next band is the least at one k-point, among the states within 0.1 eV of the edge.", "Real 4f levels, which are left out, can lie within the gap, and then take the place of a band edge.", "Spin–orbit coupling splits a degenerate valence top, and can make the holes' density-of-states mass lighter.", "The calculated cell is nearly 4 copies of a smaller one. That folds the bands, so the next band can be the same one, brought from another wavevector.", "The remaining notes are on the crystal's structure and ground state.", "Sm and Tm are calculated as trivalent, with their 4f electrons held in the core, so those moments and levels are left out. Their PAW files are pslibrary's, regenerated with an added f projector that was set by agreement with VASP.", "Sm's empty 4f level may really lie below the conduction band, and narrow the gap. Tm's empty 4f level may really lie below the conduction band, and narrow the gap.", "The gap in r²SCAN is usually too narrow, unless a real 4f level lies inside it."], "structure": {"cell": {"a": 8.053, "c": 19.883}, "sites": [["Na", "3a", 0, 0, 0], ["Na", "9e", 0.5, 0, 0], ["Sm", "9d", 0.5, 0, 0.5], ["Tm", "3b", 0, 0, 0.5], ["S", "6c", 0, 0, 0.2446], ["S", "18h", 0.1627, 0.8373, 0.5766]], "relaxed_in": "r²SCAN", "starting_structure": "a calculated one from the Alexandria database"}, "values": {"electron_mass_mₑ": 0.65, "electron_masses_by_direction_mₑ": {"in the ab plane": 0.58, "along c": 0.86}, "electron_density_of_states_mass_mₑ": 0.71, "effective_density_of_conduction_states_at_300_K_per_cm3": 1.5e+19, "distance_to_the_next_conduction_band_eV": 0.04, "hole_mass_mₑ": 1.2, "hole_masses_by_direction_mₑ": {"in the ab plane": 1.1, "along c": 1.5}, "hole_density_of_states_mass_mₑ": 2.6, "effective_density_of_valence_states_at_300_K_per_cm3": 1.1e+20, "distance_to_the_next_valence_band_eV": 0.0}, "ground_state": {"method": "r²SCAN", "program": "our DFT code", "energy_above_hull_meV_per_atom": 4, "magnetic_order_without_4f_moments": "none"}, "notes_on_the_results": {"notes": ["Two bands meet at the valence top, to within 5 meV."]}, "run_times": {"this_property": ["Our DFT code, r²SCAN single point with band energies (16 atoms, 3×3×3 k-mesh, bands at 19 k-points): 27 s on 4 vCPUs (Intel Xeon).", "Our DFT code, r²SCAN single point with band energies, 5 runs (16 atoms, 3×3×3 k-mesh): from 6 s (bands at 125 k-points) to 31 s (bands at 320 k-points) on 16 vCPUs, summing to 96 s.", "BoltzTraP2, band interpolation and Boltzmann transport (16 atoms, 7 bands, 545 irreducible k-points): 11 s on 4 vCPUs (Intel Xeon).", "Together these used 28 vCPU-minutes."]}}